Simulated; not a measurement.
{"defect": "interstitial O", "place": "3.9 Å inside the electrode from interface 1", "stack": "amorphous SiO₂ between Pt(111) electrodes", "series": ["Interstitial O, in a stack of amorphous SiO₂ between Pt(111) electrodes, by its depth", "Interstitial O inside the electrode, for amorphous SiO₂ between electrodes, by the electrode"], "model": "The clean cell has 189 atoms and an area of 101 Å², with sides of 10.0 and 10.0 Å. It repeats the electrode and the oxide with no vacuum, so it's a shorted capacitor with two interfaces, whose outer planes of metal are 21.1 Å apart. The electrode is 5 atomic planes of fcc Pt(111). It has r²SCAN's lattice. The oxide has its exact formula, with no further oxygen for the electrode. The learned potential PET-MAD melted the oxide and cooled it over 19 ps to its bulk's density, with springs that kept the electrode whole, the silica fully bonded and the layers from mixing. r²SCAN took the lowest of 2 such stacks, tried 28 local disturbances on it (none of the last round lowered it by over 0.06 eV), and relaxed its atoms and period. It is one model, and a real interface has many structures. A barrier comes from a straight line through the oxide's inner potentials, extended towards the metal, though in a glass they can bend. ", "method": "Plane-wave PAW DFT, with waves that fade out about a cutoff of 510 eV and end at 561, a shifted 2×2×1 k-mesh and 0.2 eV of Gaussian smearing, extrapolated to none. The meta-GGA r²SCAN relaxed all the atoms. The screened hybrid HSE06, the meta-GGA LAK and the GGA PBEsol are single points on its structures. Each functional's last run had a search for lower electronic states, and a free spin unless a note says otherwise. A hybrid gives the oxide the widest gap of these, and is the least suited to the metal. The learned potential PET-MAD tried it in 14 voids of this region, and relaxed 25 more starts around the best. r²SCAN relaxed 5 of the resulting forms. Before r²SCAN's lowest form was chosen, another learned potential relaxed 64 distortions of the best so far, and r²SCAN relaxed 2 of the new forms that it gave. The lattice is the clean stack's. Every formation energy includes r²SCAN's step to a 4×4×1 mesh, which is +0.09 eV. The oxide's band edges are its bulk's in the same functional, lined up by the potential at its inner atoms. A glass's lie in the tails of its bands. The cell is neutral, so any charge on the defect comes from the electrodes, whose Fermi level sets it. Every value is for this cell's 9.9 × 10¹³ defects per cm², with no correction to a lone defect. Inside the oxide that density favours smaller charges, lowers a positive defect's levels and raises a negative one's. No value has vibrations or temperature.", "known_errors": "Against 10 measured barriers for electrons, in stacks with stoichiometric interfaces, HSE06 was 1.34 eV off on average (42% of their size), mostly too low. That failed our check, as it did no better between like cases than predicting no change. Against 8 measured barriers for electrons, in stacks with oxidised interfaces, HSE06 was 0.80 eV off on average (25% of their size), mostly too low. That failed our check, as it did no better between like cases than predicting no change. A defect's shift of the barrier had the measured sign in 9 of 9 cases in HSE06, as a median over sites, though 7 of those medians were under 0.1 eV. No formation energy or size of a shift was checked. Where this model's barriers differ from a real gate's, a defect inside the oxide can take another charge there, and its energy differs by about its charge times that. In r²SCAN, doubling the cell's area (at one k-point) lowered the formation energies of charged defects inside the oxide by 0.07 to 0.21 eV in HfO₂ (four cases, averaging 3.5% of their mean size) and by 0.4 to 0.5 eV in SiO₂ (three, 23%). It moved two in amorphous Al₂O₃ by −0.1 and +0.7 eV, the second of which had rebuilt the small cell's glass, and two at an interface by up to 0.06 eV. A harder search, from other random starts, agreed within 0.02 eV in 22 of 23 sampled cases, and lowered one O vacancy in a glass by 1.4 eV (23%). Both used only PET-MAD. Further starts from another learned potential lowered 5 of 50 cases by over 0.1 eV, by a median of 0.4 eV (19%) and up to 4.8, and the method says whether this case had those. No search annealed, so a lower form can still be missed, above all in a glass.", "notes": ["In r²SCAN the bonding also changed over 5 Å from the defect (Pt2–O132, Pt13–O132 and Pt5–O186), which is particular to this model, and the bands' shifts include that dipole. Atoms there moved by up to 1.0 Å, so in another cell the energy could differ by half an eV or more.", "With a free spin HSE06 makes a false magnet of this electrode (0.54 μB on its average atom), so its values here have no spin.", "With a free spin LAK makes a false magnet of this electrode (0.50 μB on its average atom), so its values here have no spin."], "conventions": "A formation energy exchanges atoms with O₂ molecules. Edges and peaks count from the Fermi level, and the near atoms' places from the defect, with z rising through the oxide from interface 1 to 2. The barrier runs from the Fermi level to the oxide's conduction edge. The bands' shift fades towards a far electrode because the two are shorted. The barrier's shift follows that of the bands back to the nearer interface, and a positive one raises the electrode's effective work function.", "electron_barrier_of_the_clean_interface_eV": {"HSE06": 3.89, "LAK": 3.2, "r²SCAN": 3.5, "PBEsol": 3.14}, "shift_of_that_barrier_eV": {"HSE06": 0.0, "LAK": -0.01, "r²SCAN": -0.01, "PBEsol": -0.01}, "agreement_of_the_functionals": {"formation_energy": "the same sign in all, with a spread of 0.47 eV, or 63% of its mean size", "shift_of_the_barrier": "within 0.02 eV of zero in all, with a spread of 0.01 eV"}, "relaxed_structure": {"r²SCAN": {"bonds_angstrom": {"O190": {"Pt37": 1.99, "Pt38": 1.99, "Pt34": 2.01, "Pt52": 2.1}}, "new_bonds_between_host_atoms_angstrom": {"Pt2–O132": 2.24, "Pt13–O132": 2.37}, "broken_bonds_angstrom": {"Pt5–O186": 2.98, "Pt34–Pt37": 3.18, "Pt34–Pt38": 3.22, "Pt34–Pt52": 3.5, "Pt37–Pt38": 3.21, "Pt37–Pt52": 3.37, "Pt38–Pt52": 3.31}, "largest_move_of_a_host_atom_angstrom": {"within 5 Å": 0.48, "beyond": 1.01}, "near_atoms_angstrom": {"O190": [0.0, 0.0, 0.0], "Pt37": [0.42, -1.8, -0.73], "Pt38": [1.32, 1.29, -0.76], "Pt34": [-1.79, 0.49, -0.76], "Pt52": [0.18, 0.03, 2.09], "Pt49": [-1.86, 1.92, 1.62], "Pt48": [-2.69, -0.71, 1.55], "Pt55": [1.9, -1.98, 1.6], "Pt53": [0.82, 2.67, 1.58], "Pt56": [2.75, 0.71, 1.54], "Pt51": [-0.76, -2.73, 1.56], "Pt35": [-0.77, 3.08, -0.66], "Pt41": [3.06, -0.87, -0.69], "Pt33": [-2.31, -2.24, -0.68], "Pt24": [1.54, -0.44, -2.91], "Pt20": [-1.15, -1.13, -2.91], "Pt21": [-0.44, 1.57, -2.9]}}}, "other_minima_without_the_electronic_search": {"r²SCAN": [{"eV_higher": 0.16, "bonded_to": "four Pt"}, {"eV_higher": 0.28, "bonded_to": "four Pt"}, {"eV_higher": 0.37, "bonded_to": "four Pt"}, {"eV_higher": 0.48, "bonded_to": "four Pt"}, {"eV_higher": 0.7, "bonded_to": "three Pt"}]}, "electrons": {"HSE06": {"oxide_edges_nearest_the_defect_in_the_clean_stack_eV": {"valence": -3.58, "conduction": 3.89}, "bader_charges": {"O190": -0.82, "Pt37": 0.28, "Pt38": 0.28, "Pt34": 0.26, "Pt52": 0.19}, "their_changes_from_the_clean_stack": {"Pt37": 0.27, "Pt38": 0.26, "Pt34": 0.25, "Pt52": 0.17}, "shift_of_the_oxide's_bands_eV_by_distance_from_that_interface": {"4 Å": 0.0, "7 Å": -0.04, "11 Å": -0.09, "14 Å": -0.1, "17 Å": -0.13}}, "LAK": {"oxide_edges_nearest_the_defect_in_the_clean_stack_eV": {"valence": -3.02, "conduction": 3.2}, "bader_charges": {"O190": -0.87, "Pt37": 0.28, "Pt38": 0.28, "Pt34": 0.25, "Pt52": 0.19}, "their_changes_from_the_clean_stack": {"Pt37": 0.26, "Pt38": 0.25, "Pt34": 0.24, "Pt52": 0.17}, "shift_of_the_oxide's_bands_eV_by_distance_from_that_interface": {"4 Å": -0.01, "7 Å": -0.05, "11 Å": -0.1, "14 Å": -0.1, "17 Å": -0.13}}, "r²SCAN": {"oxide_edges_nearest_the_defect_in_the_clean_stack_eV": {"valence": -2.86, "conduction": 3.5}, "bader_charges": {"O190": -0.82, "Pt37": 0.26, "Pt38": 0.26, "Pt34": 0.25, "Pt52": 0.2}, "their_changes_from_the_clean_stack": {"Pt37": 0.25, "Pt38": 0.24, "Pt34": 0.24, "Pt52": 0.17}, "spin_on_the_near_atoms_muB": 0.0, "shift_of_the_oxide's_bands_eV_by_distance_from_that_interface": {"4 Å": -0.01, "7 Å": -0.05, "11 Å": -0.1, "14 Å": -0.1, "17 Å": -0.13}}, "PBEsol": {"oxide_edges_nearest_the_defect_in_the_clean_stack_eV": {"valence": -2.49, "conduction": 3.14}, "bader_charges": {"O190": -0.76, "Pt37": 0.24, "Pt38": 0.24, "Pt34": 0.23, "Pt52": 0.19}, "their_changes_from_the_clean_stack": {"Pt37": 0.23, "Pt38": 0.22, "Pt34": 0.22, "Pt52": 0.16}, "spin_on_the_near_atoms_muB": 0.0, "shift_of_the_oxide's_bands_eV_by_distance_from_that_interface": {"4 Å": -0.02, "7 Å": -0.05, "11 Å": -0.1, "14 Å": -0.1, "17 Å": -0.13}}}, "run_times": ["survey of an interstitial's places with the learned potential PET-MAD (190 atoms): 112 s on 16 vCPUs (Intel Xeon).", "search of the defect's forms with the learned potential PET-MAD (190 atoms): 265 s on 16 vCPUs (Intel Xeon).", "relaxation with r²SCAN, 8 runs (189 to 190 atoms): 81 to 454 s each on 16 vCPUs (AMD EPYC, Intel Xeon, Intel Xeon 6975P-C).", "single point with r²SCAN, 2 runs (189 to 190 atoms): 661 to 969 s each on 16 vCPUs (AMD EPYC, AMD EPYC 9R45).", "relaxations with a learned potential, and not DFT (190 atoms): 5 s on one shared H100.", "single point with r²SCAN (189 atoms): 101 s on 32 vCPUs (AMD EPYC).", "single point with r²SCAN (190 atoms): 12 s on one H100.", "relaxation with r²SCAN (189 atoms): 16 s on one H100.", "single point with HSE06, 2 runs (189 atoms): 50 to 254 s each on one H200.", "single point with HSE06 (190 atoms): 51 s on one H100.", "single point with LAK, 2 runs (189 atoms): 237 to 2,340 s each on 16 vCPUs (AMD EPYC).", "single point with LAK (190 atoms): 20 s on one H100.", "single point with PBEsol (189 atoms): 429 s on 16 vCPUs (AMD EPYC).", "single point with PBEsol (190 atoms): 22 s on one H100."]}